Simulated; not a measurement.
{"formula": "CaFe4As3", "space_group": "Pnma", "property": "altermagnetism and spin splitting", "method": {"name": "r²SCAN", "program": "The DFT code and BoltzTraP2 26.3.1", "known_error": "Its classing of a given order agreed with a second analysis for all 137 antiferromagnets in our tests, and r²SCAN overstated the largest splitting by 40% in the one metal that we set against photoemission (Yang et al., arXiv:2405.12575)."}, "notes": ["In the calculated order, spins are parallel out to 2.90 Å, and opposed in all of the Fe1–Fe4 pairs at 3.03 Å and in none of the Fe2–Fe3 pairs at 3.30 Å. An element's sites are numbered as they come in the structure. The real crystal's pattern can be another.", "The remaining notes are on the crystal's structure and ground state.", "r²SCAN puts the magnetic metals Cr, Fe and Co too low in energy beside many of their compounds, so one that has been made can seem unstable, most of all where that element is among its competing phases.", "In square sheets of Fe in tetrahedra, r²SCAN gives moments that are too large, and often a gap. Real crystals with such sheets are mostly metals, with smaller moments or, as in FeSe and LiFeAs, no magnetic order.", "r²SCAN can give a metal moments that are too large, or that the real one lacks, and can choose the wrong order."], "values": {"is_altermagnet": true, "largest_spin_moment_within_a_sphere_μB": 2.85, "wave_type": "d", "mean_splitting_in_the_top_1_eV_of_filled_states_eV": 0.019, "mean_splitting_in_the_bottom_1_eV_of_empty_states_eV": 0.019, "largest_splitting_in_those_filled_states_eV": 0.17, "largest_spin_polarisation_of_a_current_percent": 27, "is_clearly_below_other_sorts_of_order": null, "best_other_order_less_best_altermagnet_meV_per_magnetic_atom": 5.4}, "structure": {"cell": {"a": 11.844, "b": 3.875, "c": 11.566}, "sites": [["Ca", "4c", 0.1538, 0.25, 0.0766], ["Fe", "4c", 0.1949, 0.25, 0.7927], ["Fe", "4c", 0.1781, 0.25, 0.383], ["Fe", "4c", 0.4368, 0.25, 0.9741], ["Fe", "4c", 0.4739, 0.25, 0.1884], ["As", "4c", 0.1422, 0.25, 0.5921], ["As", "4c", 0.3981, 0.25, 0.7639], ["As", "4c", 0.39, 0.25, 0.3837]], "relaxed_in": "r²SCAN", "starting_structure": "a measured one from the Crystallography Open Database"}, "ground_state": {"method": "r²SCAN", "program": "dft", "energy_above_hull_meV_per_atom": 5, "magnetic_order": "antiferromagnetic"}, "notes_on_the_results": {"notes": ["It is an altermagnet, of d-wave type. No translation or inversion takes one spin's atoms to the other's, but a twofold screw rotation does. So the two spins' bands are split, with a sign that changes across two surfaces through Γ. Of the orders that were searched, the best that isn't an altermagnet lies 5.4 meV per Fe higher. An order that alternates from cell to cell is no altermagnet. For each of the 7 distinct ways to double the cell, the one that is most like this order was also run, with no atom moved from this order's own relaxed structure. The lowest of those, which alternates across the (010) planes, lies 21 meV per Fe higher. The energy that is given for the best other order counts the lowest of the doubled cells too.", "The splittings leave out spin–orbit coupling, and are between each band and the same band of the other spin at its k-point. A mean splitting is over a mesh of 251 k-points that is skewed to keep off the planes where symmetry allows no splitting. The largest splitting found in the top 1 eV of the filled states is 0.17 eV, between −0.73 and −0.56 eV from the Fermi level, at a point near k = (0.25, 0, 0.25). Bands are paired in order of energy, which understates a splitting where they cross. By BoltzTraP2, at 300 K and with one relaxation time for both spins, a current is polarised by up to 27%, one way roughly along [1 0 1] and the other way roughly along [1 0 −1]. Here k is in the reciprocal axes of the conventional cell."]}, "run_times": {"this_property": ["r²SCAN single point with band energies (32 atoms, 162 k-points, bands at 125 k-points, spin-polarised): 2.7 min on 16 vCPUs (AMD EPYC).", "BoltzTraP2, band interpolation and Boltzmann transport for one spin (32 atoms, 17 bands, 118 irreducible k-points): 3 s on 16 vCPUs (AMD EPYC).", "r²SCAN single point, 8 runs (spin-polarised): from 49 s (32 atoms, 96 k-points) to 4.5 min (64 atoms, 48 k-points) on 16 vCPUs (AMD EPYC), summing to 22 min.", "Together these used 6.7 vCPU-hours."]}}